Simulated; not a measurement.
{"fragment": "Ni(acac)2", "formula": "NiC10H14O4", "covered_by": "C2H5*, 5 in the cell, or 3.0 a nm²", "abbreviations": {"acac": "acetylacetonate, C5H7O2"}, "face": "NiAl(110)", "about": "Part of a network of reactions for the thermal atomic layer deposition of NiAl on itself. The slab was cut from the crystal at rev-vdW-DF2's lattice (a = 2.881 Å), and is 6.2 Å thick, with its lowest 50% of atoms held and Al and Ni outermost. In rev-vdW-DF2 it had the lowest surface energy of 8 endings of 5 low-index faces that aren't polar, each in its smallest cell, at chemical potentials midway between those of the film's equilibria with its two neighbouring solids. In rev-vdW-DF2's tests of this slab with Cl, CO and an adatom, a finer k-mesh than the energies' moved an energy of adsorption by up to 0.02 eV (1.2%), a wider cell (where the site was the same) by 0.01 eV (1.1%), and more held layers by 0.04 eV (2.9%), where the percentages are of those energies' mean size.", "method": "Plane-wave PAW DFT in our DFT code. rev-vdW-DF2 made the structures and vibrations, from starts that learned potentials proposed, and r²SCAN+rVV10, optB88-vdW and RPBE are single points on those structures. optB88-vdW is close kin to rev-vdW-DF2, so their agreement shows little. RPBE has no dispersion, so it binds large fragments too weakly, to the slab and to each other. A star marks what is adsorbed. Energies are electronic, with no zero-point energy unless they say so. PET-MAD ran with D3 dispersion. The slab is Al56Ni56, with its lowest 56 atoms held, in a cell of 1.64 nm² by 25 Å, with a dipole correction. Its k-mesh is 2×2 shifted for structures and 3×3 for energies, which are extrapolated from a Gaussian smearing of 0.2 eV. Each energy had a search for lower electronic states. rev-vdW-DF2's also tested for a magnet, and the other methods have spin only where it found one. In a bond or a structure the slab's atoms are marked (s) and the layer's (l), and z is from the slab's highest atom under the layer alone. Atoms count as bonded within 1.22 times the sum of their covalent radii plus 0.1 Å, and hollows of different stacking aren't told apart. Wavenumbers are with the slab held still, so by the reduced mass the stretch of a bond to one of its atoms is too low, by up to about half where that atom is much the lighter. The layer is held still too, so the stretch of a heavy atom's bond to one of its light atoms can be several times too low. The layer's copies are spectators, and whatever the equation names is added to them. Every structure has that same count, which stay whole on the slab but are arranged anew, and its energy is taken against the layer alone, as its own search arranged it, which needn't be the lowest way. What is added can squeeze the spectators into the rest of a small cell, which can cost more than on a wide face at this coverage. Only a metal atom that is added, bare or in a complex, may bond to spectators, and not if one of its ligands is their like. Any other bond to one counts as another species, and so as another step. Whether such a layer would form, or last at a process's temperature, isn't tested here.", "the_layer_alone_in_rev-vdW-DF2": {"copies_by_their_bonds": {"C to 1 Al": 3, "C to 1 Al and 1 Ni": 2}}, "known_errors": ["Against 9 binding energies of H, O and small molecules on Ru, Rh and Ir, derived from measurements, the mean absolute error was 0.33 eV (29% of the mean size) in rev-vdW-DF2, 0.49 (43%) in r²SCAN+rVV10, 0.33 (29%) in optB88-vdW and 0.29 (25%) in RPBE. In rev-vdW-DF2, all of them were too strong. RPBE's error is mostly that of NH₃ and two alkanes, which it binds too weakly or not at all. In rev-vdW-DF2, 7 differences between them of over 0.2 eV (0.61 on average) were 25% off, and 100% had the right sign. So rev-vdW-DF2 missed our pass mark (0.2 eV and 25%, with differences under 50% off and 85% right in sign). Trends between faces are barely tested. No measured case had a halogen, a precursor or a large ligand, or was on Mo or a compound.", "In all 26 whole reactions that were checked against tabulated enthalpies (of metal halides, carbonyls and RuO₄), all four methods put the way from the gaseous precursor to the film too far uphill, by a mean 1.6 to 1.9 eV a molecule (47% to 57% of the mean size). Their spread doesn't show this error, and how it's shared among the steps is unknown.", "That check is of clean faces. Among spectators only two values were checked, water's binding among O on Ru and CO's barrier to burning among O on Rh (with 0.44 of a layer, against the measured 0.5), and the mean absolute error was 0.18 eV (20% of the mean size) in rev-vdW-DF2, 0.33 (37%) in r²SCAN+rVV10, 0.18 (21%) in optB88-vdW and 0.27 (30%) in RPBE. These are too few for a pass.", "A lower arrangement may exist. A fragment that is no step's reactant has seldom had such a start.", "Of 161 random states and tops on covered faces, a search twice as long from another seed found one lower by over 0.1 eV for 29 (18%), by 1.12 eV at most, and only a higher one for 25. It found one for 1 of the 2 that had none.", "In 14 random cases with no spin in the narrower cells, VASP's r²SCAN+rVV10 gave the saddles' heights over their two ends within 0.008 eV of this program's on average (1.0% of their mean size), and 0.04 eV at worst."], "search": "The learned potential PET-MAD relaxed 56 starts, and then 72 changes to the lowest. The starts brought the free molecule down onto the layer or into a hole in it, or took its poses from the clean face, so a lower form may lie behind a barrier. Another learned potential relaxed the lowest again. DFT relaxed 5 of the proposed structures.", "reaction": "Ni(acac)2(g) → Ni(acac)2*", "its_energy_eV": {"covered": {"rev-vdW-DF2": -1.88, "r²SCAN+rVV10": -2.31, "optB88-vdW": -2.34, "RPBE": 0.28, "range": "2.62 eV, 154% of their mean size (0.46 eV without RPBE)", "signs": "differ, but only by RPBE's"}, "clean": {"rev-vdW-DF2": -1.77, "r²SCAN+rVV10": -2.35, "optB88-vdW": -2.03, "RPBE": 0.06}}, "rise_from_the_clean_face_eV": {"rev-vdW-DF2": -0.11, "r²SCAN+rVV10": 0.04, "optB88-vdW": -0.31, "RPBE": 0.21, "range": "0.52 eV, 310% of their mean size (0.35 eV without RPBE)", "signs": "differ"}, "entrance": "PET-MAD pressed the molecule through the layer onto the slab and lifted it off in several ways, and DFT relaxed only the highest point of the lowest one or two, with the height of its centre held and springs that keep its bonds from stretching far, which can raise it. A point whose layer then moved by over 0.8 Å is passed over, so the easiest way in may be lower. It lay 4.4 Å from the slab, and at -0.20 eV against the free molecule in rev-vdW-DF2. So no clear barrier over the gas was seen, but the potential may hide one further in. The layer moved by up to 0.3 Å in that relaxation, so a point further in may lie higher.", "in_rev-vdW-DF2": {"bonded": "Ni to 2 Al and 2 Ni; O to 1 Al (×2)", "bonded_on_the_clean_face": "Ni to 2 Al and 2 Ni; O to 1 Al (×2)", "bonds_to_the_slab_Å": {"Ni1–Ni(s)": [2.56, 2.58], "Ni1–Al(s)": [2.71, 2.71], "O15–Al(s)": [1.9], "O21–Al(s)": [1.89]}, "own_bonds_Å": {"C2–C6": 1.51, "Ni1–O7": 2.02, "C6–O7": 1.26, "C6–C8": 1.43, "C8–C10": 1.38, "C10–C11": 1.5, "Ni1–O15": 2.05, "C10–O15": 1.32, "C16–C20": 1.5, "Ni1–O21": 2.06, "C20–O21": 1.31, "C20–C22": 1.38, "C22–C24": 1.43, "C24–C25": 1.51, "Ni1–O29": 2.03, "C24–O29": 1.26}, "bader_charge_e": -0.9, "bader_charges_e": {"Ni1": 0.71, "C2": 0.0, "C6": 0.85, "O7": -1.12, "C8": -0.05, "C10": 0.65, "C11": 0.01, "O15": -1.3, "C16": 0.01, "C20": 0.66, "O21": -1.31, "C22": -0.04, "C24": 0.84, "C25": 0.01, "O29": -1.12}, "work_function_eV": {"the_layer_alone": 4.17, "with_it": 3.59}, "moment_of_the_cell_μB": 1.34, "to_the_nearest_spectators_Å": ["H17–H(l) 2.15", "O29–H(l) 2.48", "H3–H(l) 2.74"], "structure_Å": "Ni1 0.00 0.00 1.76; C2 2.45 2.17 4.57; H3 3.39 1.73 4.20; H4 2.57 3.26 4.69; H5 2.25 1.74 5.56; C6 1.32 1.82 3.64; O7 1.44 0.78 2.94; C8 0.16 2.67 3.66; H9 0.16 3.47 4.40; C10 -0.97 2.57 2.88; C11 -2.13 3.50 3.10; H12 -1.96 4.18 3.94; H13 -2.30 4.08 2.17; H14 -3.05 2.91 3.27; O15 -1.13 1.70 1.90; C16 2.19 -3.54 3.06; H17 3.16 -3.20 2.66; H18 2.33 -3.97 4.07; H19 1.84 -4.33 2.37; C20 1.19 -2.43 3.08; O21 1.05 -1.76 1.96; C22 0.42 -2.20 4.20; H23 0.63 -2.82 5.07; C24 -0.72 -1.35 4.27; C25 -1.61 -1.45 5.50; H26 -2.42 -2.16 5.28; H27 -1.06 -1.82 6.38; H28 -2.06 -0.48 5.71; O29 -1.10 -0.55 3.37; Al(s) -1.19 1.67 0.00; Al(s) 1.19 -1.76 0.07; Ni(s) 1.12 0.73 -0.43; Ni(s) -1.12 -0.83 -0.41; H(l) 3.81 -1.18 2.32; H(l) -3.46 -1.03 2.80; H(l) 4.69 2.53 1.92"}, "run_times": ["a search for a fragment's layers with the learned potential PET-MAD (238 atoms): 16,288 s on 16 vCPUs (Intel Xeon).", "anneals by molecular dynamics, and relaxations with a learned potential, and not DFT (147 atoms): 121 s on one shared H100.", "relaxations with a learned potential, and not DFT, 2 runs (147 to 176 atoms): 2 to 3 s each on one shared H100.", "rev-vdW-DF2 relaxation of a slab in our DFT code, 9 runs (147 to 176 atoms): 197 to 1,566 s each on 16 vCPUs (AMD EPYC, Intel Xeon).", "rev-vdW-DF2 single point on a slab in our DFT code, with a search for lower electronic states, 3 runs (147 atoms): 119 to 397 s each on 16 vCPUs (AMD EPYC, Intel Xeon).", "a search for a fragment's poses with the learned potential PET-MAD (141 atoms): 1,424 s on 16 vCPUs (AMD EPYC).", "a search for a fragment's poses among spectators with the learned potential PET-MAD (176 atoms): 3,088 s on 16 vCPUs (Intel Xeon).", "r²SCAN+rVV10 single point on a slab in our DFT code, with a search for lower electronic states, 3 runs (147 to 176 atoms): 313 to 1,026 s each on 16 vCPUs (AMD EPYC, Intel Xeon).", "optB88-vdW single point on a slab in our DFT code, with a search for lower electronic states, 3 runs (147 to 176 atoms): 137 to 269 s each on 16 vCPUs (AMD EPYC, Intel Xeon).", "RPBE single point on a slab in our DFT code, with a search for lower electronic states, 3 runs (147 to 176 atoms): 55 to 171 s each on 16 vCPUs (AMD EPYC).", "rev-vdW-DF2 single point on a slab in our DFT code, with a search for lower electronic states, 3 runs (147 to 176 atoms): 217 to 720 s each on 32 vCPUs (AMD EPYC, Intel Xeon).", "rev-vdW-DF2 force constants of an adsorbate by finite differences in our DFT code, 5 runs (176 atoms): 1,628 to 3,791 s each on 16 vCPUs (AMD EPYC, Intel Xeon).", "r²SCAN+rVV10 single point on a slab in our DFT code, with a search for lower electronic states (176 atoms): 590 s on 32 vCPUs (Intel Xeon).", "optB88-vdW single point on a slab in our DFT code, with a search for lower electronic states (176 atoms): 747 s on 32 vCPUs (Intel Xeon).", "RPBE single point on a slab in our DFT code, with a search for lower electronic states (176 atoms): 544 s on 32 vCPUs (Intel Xeon).", "rev-vdW-DF2 relaxation with a molecule's height held in our DFT code, with the learned potential PET-MAD choosing the steps, 2 runs (176 atoms): 491 to 1,754 s each on 16 vCPUs (AMD EPYC, Intel Xeon).", "a run of our DFT code that needed more memory, 2 runs (147 to 176 atoms): 471 to 1,251 s each on 16 vCPUs (AMD EPYC, Intel Xeon)."]}